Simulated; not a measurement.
{"formula": "Tl4PbTe3", "space_group": "I4/mcm", "property": "the band gap in LAK, TASK, mTASK or HLE17, semilocal stand-ins for a hybrid", "method": {"name": "a meta-GGA made for gaps, starting from the crystal as relaxed in r²SCAN+rVV10", "program": "VASP 6.6.1", "settings": {"functional": "HLE17"}, "run_in": "HLE17", "in_general": "Each meta-GGA is self-consistent on the ground state's structure and magnetic order, without spin–orbit coupling. Against measured gaps, our mean signed errors for s–p semiconductors and for insulators over 4.5 eV were: TASK +0.1 and −0.5 eV, mTASK +0.4 and +0.5, LAK −0.2 and −2.4, HLE17 −0.3 and −1.7, and r²SCAN −0.6 and −2.5. All were low for oxides with empty d shells, and TASK averaged −0.7 in oxides and fluorides. VASP gives the levels, and our own scripts find the band edges. Any check in GPAW calls Libxc through a wrapper of our own for LAK and HLE17, and makes some of its PAW files afresh.", "caveats": ["HLE17's authors scaled its exchange and correlation empirically, partly to match semiconductors' measured band gaps, and this crystal may have been among those used."]}, "structure": {"cell": {"a": 8.87, "c": 13.137}, "sites": [["Tl", "16l", 0.146, 0.646, 0.1605], ["Pb", "4c", 0, 0, 0], ["Te", "4a", 0, 0, 0.25], ["Te", "8h", 0.3356, 0.8356, 0]], "relaxed_in": "r²SCAN+rVV10", "starting_structure": "a measured one from the Crystallography Open Database"}, "values": {"band_gap_in_HLE17_in_eV": 0.69, "excess_of_the_least_direct_gap_over_the_band_gap_in_HLE17_in_eV": 0}, "notes_on_the_results": {"notes": ["Band gap in HLE17, by VASP, on the structure that r²SCAN+rVV10 gave: 0.69 eV, direct, at Γ.", "Band gap in r²SCAN+rVV10 itself, by our DFT code in the ground state: 0.36 eV, direct, at Γ."]}, "run_times": {"this_calculation": ["VASP, HLE17 ground state and band-edge search (16 atoms, 75 k-points): 11 min on 16 vCPUs (AMD EPYC)."]}}